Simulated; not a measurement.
{"material": "amorphous SrTiO₃", "defect": "Nb in place of Ti", "method": "These results are calculated by density functional theory, in the hybrid HSE06 unless a key names another functional. The film is modelled by 6 periodic cells, with no surface, which were chosen from 8 for a low energy and a wide gap. First the learned potential PET-MAD-S 1.6 quenched them from the melt at about 60 K/ps, with springs to keep hot anions from pairing. r²SCAN then aged each by keeping whichever of over 100 local disturbances lowered it, and r²SCAN+rVV10 relaxed it to zero stress. Plain r²SCAN then relaxed its atoms once more. Each site is a random Ti atom of a cell. The film only relaxes about the defect, and isn't melted or annealed with it, so an impurity that was there during growth may be bonded otherwise. Our plane-wave PAW DFT code relaxed each charge at fixed volume and spin, first in r²SCAN (500 eV) from distorted starts and from the neighbouring charges' structures, and then in HSE06 (450 eV) from the best of those, at Γ. Spin–orbit coupling and zero-point motion are left out. Charged cells have Kumagai and Oba's correction, and vertical levels that of Gake et al., both in our own code, with the film's dielectric constants from perturbation theory in r²SCAN, at Γ in one to three of its cells.", "known_error": "In our tests, mostly on vacancies, H and main-group guests in oxides and nitrides, a site's thermodynamic level in HSE06 moved by 0.05 eV in VASP at the same structures (root mean square), by 0.2 in a cell four times as large, and by 0.2 with 60% more starts, which moved a mean of six sites by 0.1. Most hardly moved, and a few by 1 eV or more. Those starts moved HSE06's vertical levels by 0.4 eV, and formation energies in both HSE06 and r²SCAN by 0.2, apart from two sites in Si₃N₄. Where we compared them, HSE06's gaps of such cells lay from about 1.5 eV under measured ones (SiO₂ and AlN) to about 1 over (Nb₂O₅), so whether a level near an edge is in a real film's gap isn't settled.", "check_against_measurements": "In HSE06, eleven vertical levels in amorphous oxides were 0.9 eV from measured absorption, photoemission and detrapping energies (root mean square), which misses our bar of 0.6, though an absorption also has the attraction that these leave out. The error in a change was 1.2 eV, against 2.1 for predicting none. HSE06's thermodynamic levels in two silicate glasses failed against redox potentials in melts: under 80% of pairs were in order, and changes were worse than predicting none. A melt compensates each charge and these cells don't, and the errors follow the defect's charge, by about 1 eV for each unit.", "definitions": "A level is the Fermi level at which two relaxed charges are equal in energy, whatever barrier lies between them. A vertical level keeps the atoms of its first charge, and has no attraction between electron and hole. Each method's edges are its own highest filled and lowest empty levels of the same cell with nothing added. They can be tail states, and they and the film's own traps can lie on the miscoordinated atoms that a fast quench leaves. U is the level at which a charge gains an electron less that at which it loses one. It is given only at sites where every carrier is on or beside the defect, and the spin on the Nb changes in both steps with no bond between anions made or broken, so its mean needn't be the difference of the mean levels. A carrier counts as spread if under about half of it lies in a sphere of 15 atoms' volume. So small a cell can't hold a shallow, hydrogen-like state. A state with no unpaired electron is spin-restricted. Each method has its own state of each charge, which is the lowest that it found, except that one with a spread carrier has to be 0.7 eV lower to count, and one with a carrier trapped elsewhere 0.5 eV. Charges that weren't tried can be lower, as the film itself can trap further carriers. A bond is any contact within 0.45 Å of the covalent radii's sum that no third atom bridges at over 80°. Formation energies have the Fermi level at the method's own valence edge, and exchange atoms with bcc Nb and ω-Ti. They leave out what the glass itself gained, where undoing the defect shows a gain. If the Nb held all the change, its formal valence would be the charge plus 4. An atom's spin or share is that in its Voronoi cell.", "charges_tried": ["+1", "0", "−1"], "site": "5 of 6", "place_angstrom": [4.94, 8.05, 1.75], "bonds_of_the_Ti_that_was_there_in_r2scan": "O at 1.78, O at 1.79, O at 1.89, O at 2.04, O at 2.12 Å", "the_host_cells_atoms_by_number_of_bonds_in_r2scan": {"O": {"3": 14, "4": 40, "5": 9}, "Sr": {"4": 1, "6": 6, "7": 7, "8": 6, "9": 1}, "Ti": {"4": 6, "5": 13, "6": 2}}, "structure_before_relaxing_made_from_the_r2scan_host": {"lattice_angstrom": [[11.443, -0.013, 0.258], [-0.013, 11.755, 0.072], [0.257, 0.072, 11.609]], "positions_angstrom": {"O1": [4.34, 10.7, 6.06], "O2": [10.45, 4.38, 7.24], "O3": [7.35, 6.31, 5.52], "O4": [7.65, 3.07, 11.07], "O5": [8.43, 11.63, 3.08], "O6": [7.94, 4.73, 8.48], "O7": [0.7, 8.06, 2.17], "O8": [5.87, 0.9, 9.44], "O9": [1.6, 5.86, 6.23], "O10": [5.64, 9.7, 1.68], "O11": [1.73, 10.76, 7.33], "O12": [8.86, 8.79, 3.14], "O13": [4.1, 3.38, 1.82], "O14": [6.1, 6.74, 1.42], "O15": [4.25, 10.27, 8.9], "O16": [2.01, 8.02, 4.52], "O17": [1.62, 9.99, 0.01], "O18": [11.07, 3.3, 2.22], "O19": [4.12, 8.38, 11.64], "O20": [3.61, 1.68, 7.8], "O21": [8.29, 1.1, 8.62], "O22": [6.29, 0.63, 0.4], "O23": [1.92, 2.21, 3.44], "O24": [10.92, 5.05, 10.88], "O25": [8.32, 4.06, 1.99], "O26": [9.1, 7.48, 9.55], "O27": [6.93, 8.7, 7.88], "O28": [6.78, 1.25, 5.83], "O29": [1.42, 7.29, 11.26], "O30": [10.83, 2.08, 9.35], "O31": [1.5, 4.2, 8.92], "O32": [3.28, 1.31, 10.6], "O33": [2.77, 9.96, 2.52], "O34": [6.41, 3.87, 4.33], "O35": [11.38, 11.18, 10.35], "O36": [10.83, 11.77, 7.63], "O37": [3.12, 6.99, 1.96], "O38": [9.72, 2.62, 4.62], "O39": [10.05, 9.52, 0.48], "O40": [3.29, 8.16, 7.22], "O41": [9.75, 6.94, 1.4], "O42": [9.05, 0.6, 10.99], "O43": [6.82, 9.38, 10.59], "O44": [9.16, 10.25, 9.05], "O45": [3.76, 3.14, 5.32], "O46": [4.75, 3.79, 9.49], "O47": [4.45, 5.95, 5.08], "O48": [1.23, 6.91, 8.7], "O49": [-0.01, 8.61, 6.85], "O50": [5.95, 3.65, 6.85], "O51": [1.03, 10.86, 4.77], "O52": [1.07, 2.55, 6.78], "O53": [9.89, 10.51, 5.44], "O54": [0.07, 0.87, 0.72], "O55": [2.14, 4.75, 11.5], "O56": [11.34, 10.33, 2.57], "O57": [6.95, 10.01, 5.02], "O58": [4.85, 1.55, 3.76], "O59": [4.7, 8.03, 3.62], "O60": [6.16, 5.99, 10.2], "O61": [2.41, 4.99, 3.53], "O62": [5.42, 6.05, 7.55], "O63": [10.15, 5.37, 3.9], "Sr64": [5.04, 10.84, 3.7], "Sr65": [5.62, 8.16, 5.9], "Sr66": [10.92, 0.76, 3.5], "Sr67": [7.92, 6.43, 3.09], "Sr68": [4.25, 5.22, 0.27], "Sr69": [1.53, 0.77, 8.87], "Sr70": [3.31, 4.34, 7.3], "Sr71": [9.17, 6.46, 7.28], "Sr72": [0.46, 4.13, 4.95], "Sr73": [6.42, 2.5, 1.97], "Sr74": [8.48, 2.77, 6.85], "Sr75": [2.6, 0.95, 5.59], "Sr76": [4.97, 7.93, 9.34], "Sr77": [6.53, 11.28, 7.51], "Sr78": [7.78, 10.48, 0.9], "Sr79": [8.44, 5.74, 11.17], "Sr80": [11.22, 8.72, 9.87], "Sr81": [4.69, 10.92, 11.26], "Sr82": [1.95, 2.4, 0.84], "Sr83": [0.48, 5.67, 1.74], "Sr84": [10.16, 2.73, 11.69], "Ti85": [7.4, 1.41, 10.54], "Ti86": [1.54, 7.42, 6.98], "Ti87": [4.41, 1.97, 9.35], "Ti88": [3.33, 3.31, 3.5], "Ti89": [9.64, 3.79, 3.23], "Ti90": [9.81, 0.26, 9.21], "Ti91": [7.98, 8.91, 9.33], "Ti92": [11.54, 3.4, 8.27], "Ti93": [1.34, 9.54, 3.39], "Ti94": [11.37, 10.42, 6.56], "Ti95": [3.36, 10.01, 7.39], "Ti96": [6.2, 4.89, 8.77], "Ti97": [5.63, 2.43, 5.22], "Ti98": [8.51, 10.29, 4.24], "Ti99": [2.12, 8.31, 0.69], "Ti100": [3.2, 6.8, 3.87], "Ti101": [0.03, 10.91, 0.3], "Ti102": [1.11, 5.52, 10.19], "Ti103": [10.31, 8.51, 1.99], "Ti104": [5.98, 5.17, 5.72], "Nb105": [4.94, 8.05, 1.75]}}, "gap_in_hse06_ev": 4.97, "gap_in_r2scan_ev": 3.64, "levels": [{"charges": "+1/0", "above_valence_edge_in_hse06_ev": 3.88, "below_conduction_edge_in_hse06_ev": 1.09, "above_valence_edge_in_r2scan_ev": 3.27, "notes_on_hse06": ["Here a carrier lies mainly on the film's atoms beyond the defect's first neighbours at charge 0, in a trap that the film has anyway or that the defect made."]}, {"charges": "0/−1", "above_valence_edge_in_hse06_ev": 4.12, "below_conduction_edge_in_hse06_ev": 0.85, "above_valence_edge_in_r2scan_ev": 3.59, "notes_on_hse06": ["Here a carrier lies mainly on the film's atoms beyond the defect's first neighbours at charge 0 and −1, in a trap that the film has anyway or that the defect made."]}], "states_in_hse06": [{"charge": "+1", "unpaired_electrons": 0, "lowest_of_the_charges_tried_at_fermi_levels": "below 3.88 eV", "formation_energy_in_r2scan_ev": -1.6, "correction_included_in_hse06_ev": 0.16, "bonds_of_the_added_Nb": "O at 1.82, O at 1.84, O at 1.88, O at 2.04, O at 2.13, O at 2.66 Å", "unpaired_electrons_tried_in_either_method": [0], "starts": {"HSE06": 1, "r²SCAN": 7}, "largest_force_ev_per_angstrom": 0.011, "relaxed_positions_of_atoms_that_moved_over_0.15_angstrom": {"O1": [4.5, 10.69, 6.09], "O5": [8.26, 11.42, 3.17], "O10": [5.62, 9.89, 1.86], "O11": [1.83, 10.85, 7.21], "O12": [8.99, 8.62, 3.3], "O14": [6.14, 6.91, 1.51], "O17": [1.52, 9.9, -0.06], "O27": [6.77, 8.76, 8.02], "O28": [6.65, 1.24, 5.69], "O33": [2.73, 9.67, 2.32], "O34": [6.45, 4.02, 4.35], "O36": [10.86, 11.63, 7.7], "O43": [6.78, 9.32, 10.74], "O44": [8.98, 10.32, 9.1], "O51": [1.18, 10.8, 4.69], "O53": [10.09, 10.62, 5.36], "O57": [7.21, 9.92, 5.27], "O58": [4.89, 1.77, 3.62], "Sr64": [5.7, 11.26, 3.93], "Sr68": [4.09, 5.29, 0.23], "Sr73": [6.34, 2.68, 1.79], "Ti97": [5.63, 2.58, 5.17], "Ti98": [8.67, 10.15, 4.33], "Nb105": [4.9, 8.19, 1.86]}}, {"charge": "0", "unpaired_electrons": 1, "carriers": "some trapped elsewhere in the film", "lowest_of_the_charges_tried_at_fermi_levels": "above 3.88 eV and below 4.12 eV", "formation_energy_in_r2scan_ev": 1.67, "bonds_of_the_added_Nb": "O at 1.83, O at 1.84, O at 1.86, O at 2.10, O at 2.10, O at 2.50 Å", "atoms_with_most_spin": [{"atom": "Ti100", "spin": 0.86, "from_the_added_atom_angstrom": 3.1, "bonds": "O at 2.01, O at 2.01, O at 2.05, O at 2.13, O at 2.15, O at 2.25 Å"}], "unpaired_electrons_tried_in_either_method": [1], "starts": {"HSE06": 2, "r²SCAN": 9}, "largest_force_ev_per_angstrom": 0.041, "relaxed_positions_of_atoms_that_moved_over_0.15_angstrom": {"O1": [4.53, 10.74, 6.18], "O3": [7.41, 6.39, 5.63], "O5": [8.19, 11.44, 3.2], "O9": [1.82, 5.99, 6.0], "O10": [5.5, 9.91, 1.91], "O11": [1.82, 10.85, 7.21], "O12": [8.86, 8.64, 3.22], "O14": [5.9, 6.91, 1.75], "O15": [4.05, 10.29, 9.05], "O16": [1.68, 8.17, 4.67], "O17": [1.46, 9.94, -0.02], "O19": [4.05, 8.45, 11.78], "O27": [6.75, 8.76, 8.08], "O33": [2.65, 9.67, 2.37], "O34": [6.55, 3.99, 4.4], "O37": [2.99, 7.01, 2.08], "O43": [6.79, 9.32, 10.77], "O44": [8.91, 10.36, 9.04], "O53": [10.05, 10.53, 5.38], "O57": [7.2, 9.9, 5.3], "O58": [4.96, 1.74, 3.64], "O59": [4.47, 8.18, 3.9], "O61": [2.33, 4.85, 3.54], "Sr64": [5.65, 11.23, 3.99], "Sr68": [4.12, 5.39, 0.42], "Sr69": [1.57, 0.64, 8.97], "Sr73": [6.34, 2.65, 1.8], "Sr76": [4.87, 7.96, 9.47], "Sr77": [6.74, 11.31, 7.53], "Ti98": [8.63, 10.14, 4.31], "Ti100": [2.95, 6.69, 4.19], "Nb105": [4.69, 8.24, 2.07]}}, {"charge": "−1", "unpaired_electrons": 2, "carriers": "some trapped elsewhere in the film", "lowest_of_the_charges_tried_at_fermi_levels": "above 4.12 eV", "formation_energy_in_r2scan_ev": 5.26, "correction_included_in_hse06_ev": 0.02, "bonds_of_the_added_Nb": "O at 1.83, O at 1.87, O at 1.87, O at 2.02, O at 2.12, O at 2.58 Å", "atoms_with_most_spin": [{"atom": "Ti100", "spin": 0.87, "from_the_added_atom_angstrom": 3.2, "bonds": "O at 2.00, O at 2.03, O at 2.08, O at 2.09, O at 2.11, O at 2.31 Å"}, {"atom": "Ti99", "spin": 0.85, "from_the_added_atom_angstrom": 3.0, "bonds": "O at 1.88, O at 2.00, O at 2.08, O at 2.12, O at 2.16, O at 2.18 Å"}], "other_minima": [{"uncorrected_energy_over_this_in_hse06_ev": 0.81, "unpaired_electrons": 0}], "unpaired_electrons_tried_in_either_method": [0, 2], "starts": {"HSE06": 4, "r²SCAN": 13}, "largest_force_ev_per_angstrom": 0.028, "relaxed_positions_of_atoms_that_moved_over_0.15_angstrom": {"O1": [4.51, 10.76, 6.17], "O3": [7.42, 6.4, 5.64], "O5": [8.21, 11.45, 3.19], "O7": [0.49, 7.95, 2.32], "O9": [1.83, 5.98, 6.0], "O10": [5.55, 9.9, 1.91], "O12": [8.83, 8.64, 3.18], "O14": [5.96, 6.88, 1.7], "O15": [4.04, 10.32, 9.05], "O16": [1.75, 8.18, 4.73], "O17": [1.53, 10.09, -0.15], "O19": [4.14, 8.46, 11.79], "O20": [3.5, 1.67, 7.91], "O21": [8.4, 1.25, 8.6], "O23": [2.01, 2.07, 3.37], "O27": [6.71, 8.77, 8.07], "O30": [11.02, 1.96, 9.38], "O33": [2.62, 9.65, 2.37], "O34": [6.6, 4.0, 4.41], "O35": [11.19, 11.07, 10.31], "O37": [3.02, 6.97, 2.08], "O41": [9.64, 6.83, 1.38], "O43": [6.82, 9.32, 10.76], "O44": [8.86, 10.39, 8.97], "O48": [1.22, 6.88, 8.55], "O53": [10.05, 10.45, 5.35], "O57": [7.18, 9.9, 5.28], "O58": [5.01, 1.75, 3.6], "O59": [4.49, 8.15, 3.85], "O61": [2.34, 4.82, 3.54], "Sr64": [5.64, 11.22, 3.97], "Sr66": [11.07, 0.74, 3.48], "Sr67": [7.9, 6.3, 3.17], "Sr68": [4.11, 5.4, 0.4], "Sr69": [1.66, 0.46, 9.16], "Sr73": [6.34, 2.63, 1.75], "Sr76": [4.87, 7.97, 9.48], "Sr77": [6.76, 11.32, 7.51], "Ti97": [5.69, 2.56, 5.15], "Ti98": [8.62, 10.13, 4.29], "Ti99": [1.98, 8.29, 0.79], "Ti100": [2.98, 6.71, 4.15], "Ti103": [10.21, 8.39, 1.97], "Nb105": [4.74, 8.22, 2.0]}}]}